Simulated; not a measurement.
{"formula": "Na2LiCeBr6", "space_group": "P2_1/c", "property": "band gap", "method": {"name": "HSE06, without phonons or spin–orbit coupling", "program": "dft", "known_error": "We have no test on such magnets, and in our tests on 44 magnetic insulators of 3d metals HSE06 missed the measured gap by 0.7 eV on average."}, "notes": ["Coordinates of k are in the reciprocal axes of the conventional cell.", "The remaining notes are on the crystal's structure and ground state.", "r²SCAN+U can choose the wrong magnetic order, or give one to a crystal that really has none."], "caution": "The crystal's structure or ground state is in some doubt; see the notes after the results.", "values": {"band_gap_eV": 4.82, "gap_type": "direct", "valence_top_at": "zone-boundary point k = (0.5, 0, 0)", "conduction_bottom_at": "zone-boundary point k = (0.5, 0, 0)", "least_direct_gap_eV": 4.82, "sizes_of_the_largest_moments_within_atomic_spheres_μB": {"Ce": 0.99}}, "structure": {"cell": {"a": 7.11, "b": 7.606, "c": 12.721, "beta": 121.81}, "sites": [["Na", "4e", 0.1994, 0.0911, 0.7386], ["Li", "2a", 0, 0, 0], ["Ce", "2d", 0.5, 0, 0.5], ["Br", "4e", 0.0989, 0.1947, 0.4293], ["Br", "4e", 0.2361, 0.6788, 0.4244], ["Br", "4e", 0.3947, 0.056, 0.2471]], "relaxed_in": "r²SCAN+U (U = 1 eV on Ce)", "starting_structure": "a calculated one from the Alexandria database"}, "ground_state": {"method": "r²SCAN+U", "program": "dft", "energy_above_hull_meV_per_atom": 34, "band_gap_eV": 2.14, "magnetic_order": "ferromagnetic", "kind_of_order_is_decided_in_this_method": false}, "notes_on_the_results": {"notes": ["Both edges belong to the majority spin.", "The valence bands are as high at Γ, to within 0.01 eV.", "The remaining notes are on the crystal's structure and ground state.", "The magnetic order is undecided, since the lowest states are too close to rank with confidence. The spins lie 7.1 Å or more apart and hardly couple, so they would be paramagnetic at all but the lowest temperatures."]}, "run_times": {"this_property": ["HSE06 single point with band energies (20 atoms, 12 k-points, bands at 7 k-points, spin-polarised): 10 min on 16 vCPUs (Intel Xeon)."]}}